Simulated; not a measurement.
{"material": "amorphous La₀.₉Zn₀.₁O₁.₄₅ on Ga₂AsP", "family": "amorphous insulators on silicon, germanium and other cubic channels", "design": {"channel": "Ga2AsP", "host": "La", "guest": "Zn", "share": 0.1, "nitrogen": 0}, "what": "one periodic stack of amorphous La₀.₉Zn₀.₁O₁.₄₅ and Ga₂AsP(001), with two interfaces", "formula": "Ga48La42Zn5As20O80P20", "method": "A stack is periodic, with two abrupt interfaces on Ga₂AsP(001), and has no native oxide, interlayer, hydrogen or fixed charge. Both of the channel's faces end in Ga. The insulator has just enough extra anions to take the electrons of the faces' cut bonds. The channel is an unstrained, ordered cell of eight atoms, and not a random alloy. The insulator was melted and quenched between the faces by the learned potential PET-MAD, with every mass set to 25 u, under restraints that keep the channel whole, its back bonds free of anions, the anions apart and the film unpolarised. Then r²SCAN relaxed it for up to about eight steps at one k-point, with the channel's inner planes held, and lined up the two sides by the potentials at their atoms. The insulator's edges are medians over 6 cells of the glass alone, which PET-MAD quenched and r²SCAN relaxed. They are from PBE0 with 1/ε∞ of exact exchange, in one snapshot of PET-MAD's zero-point and 300 K vibrations. The channel's edges are HSE06's at r²SCAN's lattice, with the valence edge raised as spin–orbit coupling raises r²SCAN's. The code is our DFT code, but for the channel's lattice and spin–orbit shift and the glass's ε∞, which are VASP's.", "check_against_measurements": {"summary": "This method failed its check, against internal photoemission from one group on 12 channels and photoemission from seven groups on silicon. Between channels, a change in the insulator's conduction edge over the channel's valence edge was 0.68 eV off (root mean square), where 0.5 was allowed and predicting no change gives 0.70. A change of insulator was 0.69 eV off for electrons, against 0.64, and 0.87 for holes, against 0.92. Without silica, both were about twice as far off as predicting no change. Against internal photoemission, the conduction edges of insulators other than silica lay 0.5 eV too low on silicon, on average, and 0.5 eV too high on germanium. Barriers for holes were 0.7 eV too high on average, and Al₂O₃'s and HfO₂'s on silicon 0.9 to 2.3 eV too high. Nine of the alloy channels weren't compared, SiGe among them. The channel's gap, which the barrier for electrons subtracts, is unchecked, as are the density, the permittivity and the bonds.", "properties": {}}, "caveats": ["The potential feels no long-range field, and it sets where the ions near the interface end up, and so the interface's dipole. Melting eight pairs again in r²SCAN moved their mean barriers by up to 0.7 eV, and the standard errors leave that out.", "A stack has a gap if r²SCAN gives it over 0.3 eV at its one k-point. The others are averaged in, and the mean is unsound if they are the majority.", "By our own rule, a cell is partly crystallised if its cations' strongest Bragg peak is over half a perfect crystal's. Glassy ones have 0.15 to 0.4 of it, and some lie between.", "The hybrid's gaps of these glasses can miss those of real films by about 2 eV either way. Silica's is 9.9 eV against a measured 8.9 (Afanas'ev and Stesmans, 2000)."], "this_stack": {"electron_barrier_ev": 1.472, "hole_barrier_ev": 1.857, "r2scan_gap_at_one_k_point_ev": 2.169}, "mean_of_all_stacks": {"electron_barrier_ev": 1.378, "hole_barrier_ev": 1.951, "percent_with_a_gap": 100.0}, "partly_crystallised": false, "strongest_bragg_peak_of_the_cations": 0.25, "mean_atom_of_the_channel_faces": {"bonds_to_insulator_anions": 2.0, "bonds_to_insulator_cations": 0.125, "bonds_along_the_face": 0.0, "share_with_under_four_bonds": 0.0}, "largest_force_left_ev_angstrom": 0.482, "quench_ps": 14.1, "structure_from_learned_potential": {"lattice_angstrom": [[11.115, 0.0, 0.0], [0.0, 11.115, 0.0], [0.0, 0.0, 33.51]], "sites_fractional": [["Ga", 0.0313, 0.0128, 0.4176], ["Ga", 0.2325, 0.2381, 0.4145], ["Ga", 0.9875, 0.4766, 0.4186], ["Ga", 0.2715, 0.7811, 0.4142], ["Ga", 0.4879, 0.9795, 0.4143], ["Ga", 0.771, 0.2781, 0.4183], ["Ga", 0.5355, 0.4997, 0.4179], ["Ga", 0.7329, 0.7291, 0.4073], ["P", 0.1232, 0.375, 0.3742], ["As", 0.3792, 0.1284, 0.3751], ["P", 0.1309, 0.8804, 0.3734], ["As", 0.3783, 0.6188, 0.3774], ["P", 0.6344, 0.3729, 0.3735], ["As", 0.8752, 0.122, 0.3778], ["P", 0.6228, 0.8742, 0.3717], ["As", 0.8861, 0.62, 0.3733], ["Ga", 0.0022, 0.2474, 0.3327], ["Ga", 0.2494, 0.0054, 0.3314], ["Ga", 0.0079, 0.7526, 0.3319], ["Ga", 0.2456, 0.5018, 0.3328], ["Ga", 0.507, 0.2521, 0.3322], ["Ga", 0.7468, 0.0029, 0.3322], ["Ga", 0.501, 0.7456, 0.3318], ["Ga", 0.7497, 0.5019, 0.3313], ["P", 0.125, 0.125, 0.2902], ["As", 0.375, 0.375, 0.2902], ["P", 0.125, 0.625, 0.2902], ["As", 0.375, 0.875, 0.2902], ["P", 0.625, 0.125, 0.2902], ["As", 0.875, 0.375, 0.2902], ["P", 0.625, 0.625, 0.2902], ["As", 0.875, 0.875, 0.2902], ["Ga", 0.0044, 0.0, 0.2488], ["Ga", 0.2456, 0.25, 0.2488], ["Ga", 0.0044, 0.5, 0.2488], ["Ga", 0.2456, 0.75, 0.2488], ["Ga", 0.5044, 0.0, 0.2488], ["Ga", 0.7456, 0.25, 0.2488], ["Ga", 0.5044, 0.5, 0.2488], ["Ga", 0.7456, 0.75, 0.2488], ["P", 0.125, 0.375, 0.2073], ["As", 0.375, 0.125, 0.2073], ["P", 0.125, 0.875, 0.2073], ["As", 0.375, 0.625, 0.2073], ["P", 0.625, 0.375, 0.2073], ["As", 0.875, 0.125, 0.2073], ["P", 0.625, 0.875, 0.2073], ["As", 0.875, 0.625, 0.2073], ["Ga", 0.0044, 0.25, 0.1659], ["Ga", 0.2456, 0.0, 0.1659], ["Ga", 0.0044, 0.75, 0.1659], ["Ga", 0.2456, 0.5, 0.1659], ["Ga", 0.5044, 0.25, 0.1659], ["Ga", 0.7456, 0.0, 0.1659], ["Ga", 0.5044, 0.75, 0.1659], ["Ga", 0.7456, 0.5, 0.1659], ["P", 0.125, 0.125, 0.1244], ["As", 0.375, 0.375, 0.1244], ["P", 0.125, 0.625, 0.1244], ["As", 0.375, 0.875, 0.1244], ["P", 0.625, 0.125, 0.1244], ["As", 0.875, 0.375, 0.1244], ["P", 0.625, 0.625, 0.1244], ["As", 0.875, 0.875, 0.1244], ["Ga", 0.0062, 0.0017, 0.082], ["Ga", 0.2512, 0.2453, 0.083], ["Ga", 0.0043, 0.501, 0.0828], ["Ga", 0.2503, 0.7457, 0.0821], ["Ga", 0.5092, 0.9949, 0.0827], ["Ga", 0.744, 0.2514, 0.0828], ["Ga", 0.5038, 0.5021, 0.0827], ["Ga", 0.7504, 0.7451, 0.0822], ["P", 0.1291, 0.376, 0.0432], ["As", 0.3887, 0.1242, 0.0407], ["P", 0.134, 0.8749, 0.0406], ["As", 0.3824, 0.6261, 0.038], ["P", 0.6235, 0.3763, 0.0404], ["As", 0.8749, 0.1318, 0.0402], ["P", 0.6277, 0.8661, 0.04], ["As", 0.8825, 0.6237, 0.0374], ["Ga", 0.0249, 0.2435, 0.0013], ["Ga", 0.2453, 0.0137, 0.0012], ["Ga", 0.9982, 0.7762, 0.9984], ["Ga", 0.2675, 0.475, 0.0016], ["Ga", 0.4942, 0.2671, 0.9968], ["Ga", 0.7685, 0.9773, 0.0035], ["Ga", 0.5288, 0.7323, 0.9937], ["Ga", 0.7305, 0.5105, 0.9995], ["La", 0.2987, 0.6534, 0.8226], ["O", 0.2615, 0.2993, 0.4658], ["O", 0.8693, 0.3891, 0.4427], ["La", 0.1352, 0.4122, 0.7567], ["O", 0.9946, 0.6408, 0.609], ["O", 0.3106, 0.0148, 0.7913], ["O", 0.7663, 0.6381, 0.7976], ["O", 0.3756, 0.8859, 0.4389], ["O", 0.6019, 0.539, 0.8746], ["La", 0.6934, 0.5835, 0.7187], ["O", 0.1522, 0.2156, 0.7826], ["O", 0.7603, 0.2863, 0.8676], ["La", 0.434, 0.476, 0.9169], ["La", 0.9786, 0.2686, 0.8474], ["La", 0.6571, 0.6936, 0.5015], ["La", 0.6982, 0.43, 0.8183], ["O", 0.8793, 0.8755, 0.9814], ["O", 0.9761, 0.9484, 0.464], ["O", 0.8023, 0.0436, 0.7147], ["La", 0.2973, 0.4456, 0.6569], ["La", 0.4962, 0.3056, 0.7339], ["Zn", 0.7469, 0.8148, 0.6699], ["La", 0.7966, 0.3713, 0.5179], ["O", 0.2179, 0.5389, 0.9541], ["O", 0.921, 0.3896, 0.7972], ["O", 0.4517, 0.0736, 0.8651], ["La", 0.0604, 0.487, 0.5601], ["O", 0.4559, 0.0869, 0.723], ["O", 0.9662, 0.2744, 0.6796], ["O", 0.754, 0.1446, 0.6186], ["O", 0.2139, 0.7304, 0.4631], ["O", 0.7144, 0.8498, 0.617], ["O", 0.4573, 0.7179, 0.5223], ["La", 0.0884, 0.9838, 0.8215], ["O", 0.4559, 0.7977, 0.8226], ["O", 0.5615, 0.0416, 0.4582], ["O", 0.8296, 0.6792, 0.8915], ["Zn", 0.7175, 0.5721, 0.9164], ["O", 0.7144, 0.8958, 0.5244], ["La", 0.2334, 0.0891, 0.7287], ["O", 0.1153, 0.1415, 0.4383], ["O", 0.7913, 0.7901, 0.4544], ["O", 0.3002, 0.002, 0.9482], ["O", 0.1299, 0.1244, 0.9871], ["O", 0.4942, 0.0279, 0.623], ["O", 0.1164, 0.6312, 0.7847], ["O", 0.6755, 0.9217, 0.8816], ["La", 0.4252, 0.8196, 0.6447], ["O", 0.3452, 0.6387, 0.6224], ["La", 0.6324, 0.067, 0.6777], ["La", 0.2205, 0.2044, 0.9282], ["La", 0.1184, 0.8423, 0.6013], ["O", 0.8941, 0.1051, 0.7985], ["Zn", 0.0996, 0.2447, 0.4856], ["O", 0.4659, 0.4917, 0.6968], ["O", 0.9352, 0.8451, 0.832], ["O", 0.6463, 0.2735, 0.6883], ["La", 0.7909, 0.6534, 0.5912], ["O", 0.7226, 0.0319, 0.9541], ["O", 0.6211, 0.608, 0.9709], ["O", 0.4436, 0.3689, 0.6082], ["La", 0.9702, 0.2085, 0.6152], ["La", 0.5246, 0.0064, 0.928], ["O", 0.8492, 0.7455, 0.707], ["O", 0.6548, 0.2462, 0.7833], ["La", 0.4288, 0.5476, 0.5668], ["O", 0.8693, 0.6099, 0.5244], ["O", 0.8896, 0.0912, 0.8876], ["La", 0.0101, 0.5229, 0.9362], ["La", 0.5028, 0.2206, 0.4904], ["La", 0.9552, 0.4852, 0.6636], ["La", 0.3279, 0.2224, 0.8274], ["O", 0.2629, 0.8814, 0.6816], ["O", 0.8592, 0.3918, 0.5893], ["O", 0.6284, 0.6265, 0.4345], ["O", 0.0104, 0.2995, 0.9486], ["O", 0.3383, 0.3286, 0.8852], ["O", 0.2217, 0.8479, 0.8608], ["La", 0.6566, 0.3523, 0.618], ["La", 0.3229, 0.1078, 0.5935], ["O", 0.8423, 0.456, 0.7213], ["O", 0.6672, 0.915, 0.7916], ["O", 0.0805, 0.9246, 0.7532], ["O", 0.0243, 0.4719, 0.8731], ["O", 0.9999, 0.2947, 0.5262], ["Zn", 0.3662, 0.9376, 0.8437], ["La", 0.8428, 0.2461, 0.7381], ["O", 0.3373, 0.6293, 0.8878], ["O", 0.5683, 0.4938, 0.7695], ["O", 0.3985, 0.0813, 0.5334], ["O", 0.1198, 0.8057, 0.5371], ["La", 0.8691, 0.8933, 0.9095], ["O", 0.642, 0.5353, 0.5558], ["La", 0.4801, 0.8951, 0.7582], ["O", 0.35, 0.7144, 0.751], ["La", 0.3209, 0.8662, 0.512], ["O", 0.5623, 0.2238, 0.949], ["O", 0.7189, 0.2237, 0.4677], ["O", 0.4654, 0.8058, 0.95], ["La", 0.2751, 0.5169, 0.4672], ["O", 0.2796, 0.2919, 0.71], ["O", 0.1157, 0.3809, 0.6154], ["La", 0.714, 0.0893, 0.8332], ["La", 0.0012, 0.7393, 0.4833], ["Zn", 0.414, 0.5543, 0.7477], ["O", 0.164, 0.1525, 0.8647], ["O", 0.3093, 0.895, 0.5872], ["La", 0.9506, 0.6275, 0.8286], ["O", 0.3186, 0.4471, 0.7871], ["O", 0.1378, 0.5403, 0.6984], ["O", 0.2526, 0.5053, 0.533], ["O", 0.054, 0.741, 0.9474], ["La", 0.2595, 0.7754, 0.9278], ["La", 0.1571, 0.7446, 0.7243], ["La", 0.8564, 0.8974, 0.7586], ["O", 0.485, 0.4342, 0.4653], ["La", 0.6491, 0.7502, 0.8434], ["O", 0.7957, 0.4513, 0.9517], ["La", 0.7686, 0.9983, 0.4682], ["La", 0.6501, 0.0262, 0.5746], ["O", 0.1157, 0.0549, 0.6045], ["La", 0.7839, 0.2308, 0.9333], ["O", 0.6398, 0.2377, 0.5451], ["O", 0.3624, 0.3543, 0.9772], ["O", 0.0653, 0.5342, 0.4626], ["O", 0.5855, 0.84, 0.6966], ["O", 0.7376, 0.5457, 0.6473]]}, "structure_after_r2scan": {"lattice_angstrom": [[11.115, 0.0, 0.0], [0.0, 11.115, 0.0], [0.0, 0.0, 33.51]], "sites_fractional": [["Ga", 0.0257, 0.0132, 0.4172], ["Ga", 0.2265, 0.2373, 0.4147], ["Ga", 0.9854, 0.4735, 0.4188], ["Ga", 0.2666, 0.7813, 0.4126], ["Ga", 0.4854, 0.9729, 0.4136], ["Ga", 0.767, 0.2758, 0.4168], ["Ga", 0.5311, 0.4983, 0.417], ["Ga", 0.728, 0.7301, 0.4074], ["P", 0.1207, 0.3741, 0.3735], ["As", 0.3769, 0.128, 0.3758], ["P", 0.128, 0.8827, 0.3722], ["As", 0.3756, 0.6185, 0.3768], ["P", 0.6318, 0.3731, 0.3723], ["As", 0.8717, 0.1208, 0.3767], ["P", 0.6189, 0.871, 0.3701], ["As", 0.8847, 0.6218, 0.3741], ["Ga", 0.0008, 0.2458, 0.3326], ["Ga", 0.249, 0.0058, 0.3314], ["Ga", 0.0067, 0.7519, 0.332], ["Ga", 0.2441, 0.5004, 0.3327], ["Ga", 0.5052, 0.2505, 0.3322], ["Ga", 0.7445, 0.0006, 0.332], ["Ga", 0.4988, 0.7429, 0.3312], ["Ga", 0.7495, 0.5023, 0.3316], ["P", 0.125, 0.125, 0.2902], ["As", 0.375, 0.375, 0.2902], ["P", 0.125, 0.625, 0.2902], ["As", 0.375, 0.875, 0.2902], ["P", 0.625, 0.125, 0.2902], ["As", 0.875, 0.375, 0.2902], ["P", 0.625, 0.625, 0.2902], ["As", 0.875, 0.875, 0.2902], ["Ga", 0.0044, 0.0, 0.2488], ["Ga", 0.2456, 0.25, 0.2488], ["Ga", 0.0044, 0.5, 0.2488], ["Ga", 0.2456, 0.75, 0.2488], ["Ga", 0.5044, 0.0, 0.2488], ["Ga", 0.7456, 0.25, 0.2488], ["Ga", 0.5044, 0.5, 0.2488], ["Ga", 0.7456, 0.75, 0.2488], ["P", 0.125, 0.375, 0.2073], ["As", 0.375, 0.125, 0.2073], ["P", 0.125, 0.875, 0.2073], ["As", 0.375, 0.625, 0.2073], ["P", 0.625, 0.375, 0.2073], ["As", 0.875, 0.125, 0.2073], ["P", 0.625, 0.875, 0.2073], ["As", 0.875, 0.625, 0.2073], ["Ga", 0.0044, 0.25, 0.1659], ["Ga", 0.2456, 0.0, 0.1659], ["Ga", 0.0044, 0.75, 0.1659], ["Ga", 0.2456, 0.5, 0.1659], ["Ga", 0.5044, 0.25, 0.1659], ["Ga", 0.7456, 0.0, 0.1659], ["Ga", 0.5044, 0.75, 0.1659], ["Ga", 0.7456, 0.5, 0.1659], ["P", 0.125, 0.125, 0.1244], ["As", 0.375, 0.375, 0.1244], ["P", 0.125, 0.625, 0.1244], ["As", 0.375, 0.875, 0.1244], ["P", 0.625, 0.125, 0.1244], ["As", 0.875, 0.375, 0.1244], ["P", 0.625, 0.625, 0.1244], ["As", 0.875, 0.875, 0.1244], ["Ga", 0.0051, 0.002, 0.0816], ["Ga", 0.2504, 0.2449, 0.0831], ["Ga", 0.0024, 0.5028, 0.0831], ["Ga", 0.248, 0.747, 0.082], ["Ga", 0.5082, 0.996, 0.0825], ["Ga", 0.7429, 0.2515, 0.0828], ["Ga", 0.5033, 0.5027, 0.0828], ["Ga", 0.7489, 0.7458, 0.0819], ["P", 0.126, 0.3752, 0.0451], ["As", 0.3851, 0.1233, 0.0406], ["P", 0.1299, 0.8736, 0.0403], ["As", 0.3785, 0.6251, 0.0392], ["P", 0.6214, 0.3762, 0.0411], ["As", 0.8708, 0.1302, 0.0404], ["P", 0.6241, 0.8663, 0.0404], ["As", 0.8794, 0.6235, 0.0374], ["Ga", 0.0206, 0.2452, 0.0029], ["Ga", 0.2388, 0.0149, 0.0009], ["Ga", 0.9917, 0.7757, 0.9974], ["Ga", 0.2607, 0.4753, 0.0031], ["Ga", 0.4891, 0.2692, 0.9973], ["Ga", 0.7639, 0.9764, 0.0028], ["Ga", 0.5203, 0.7335, 0.9944], ["Ga", 0.7255, 0.5112, 0.9994], ["La", 0.2771, 0.655, 0.8199], ["O", 0.2549, 0.2988, 0.4656], ["O", 0.865, 0.3861, 0.4409], ["La", 0.1243, 0.4259, 0.7529], ["O", 0.9796, 0.6455, 0.6074], ["O", 0.2884, 0.0272, 0.7931], ["O", 0.7486, 0.6659, 0.7931], ["O", 0.3705, 0.8834, 0.4382], ["O", 0.58, 0.5499, 0.8772], ["La", 0.7131, 0.5814, 0.7244], ["O", 0.1101, 0.2283, 0.7794], ["O", 0.7347, 0.2779, 0.8691], ["La", 0.4122, 0.4837, 0.9186], ["La", 0.9499, 0.2687, 0.8419], ["La", 0.6425, 0.696, 0.5007], ["La", 0.6542, 0.4257, 0.824], ["O", 0.8746, 0.8762, 0.9805], ["O", 0.972, 0.9457, 0.4629], ["O", 0.776, 0.0451, 0.7132], ["La", 0.2849, 0.4442, 0.6534], ["La", 0.4686, 0.3158, 0.7355], ["Zn", 0.7201, 0.8203, 0.6707], ["La", 0.7804, 0.3742, 0.5171], ["O", 0.2101, 0.5409, 0.956], ["O", 0.853, 0.4103, 0.8042], ["O", 0.4379, 0.072, 0.8663], ["La", 0.0464, 0.4954, 0.5557], ["O", 0.4215, 0.0914, 0.7212], ["O", 0.9504, 0.2631, 0.6742], ["O", 0.7245, 0.1518, 0.6187], ["O", 0.2005, 0.7287, 0.4595], ["O", 0.6845, 0.841, 0.6166], ["O", 0.4323, 0.6888, 0.5141], ["La", 0.0743, 0.9854, 0.823], ["O", 0.4329, 0.7999, 0.8216], ["O", 0.5639, 0.0336, 0.4561], ["O", 0.8118, 0.6808, 0.8894], ["Zn", 0.7023, 0.5799, 0.9178], ["O", 0.698, 0.8937, 0.5257], ["La", 0.2027, 0.1058, 0.7309], ["O", 0.1059, 0.1445, 0.4376], ["O", 0.7802, 0.7947, 0.4545], ["O", 0.2872, 0.002, 0.9475], ["O", 0.1243, 0.1264, 0.9884], ["O", 0.4716, 0.0255, 0.6229], ["O", 0.0933, 0.631, 0.7832], ["O", 0.6579, 0.9271, 0.8813], ["La", 0.409, 0.8094, 0.6404], ["O", 0.3673, 0.6186, 0.6162], ["La", 0.6029, 0.072, 0.6784], ["La", 0.1997, 0.2019, 0.9258], ["La", 0.1044, 0.8438, 0.6016], ["O", 0.8521, 0.1171, 0.796], ["Zn", 0.0917, 0.2552, 0.4851], ["O", 0.44, 0.4883, 0.695], ["O", 0.9185, 0.8522, 0.8327], ["O", 0.6413, 0.2794, 0.6954], ["La", 0.7756, 0.6557, 0.5918], ["O", 0.7152, 0.0304, 0.9538], ["O", 0.6146, 0.6103, 0.9724], ["O", 0.4279, 0.3397, 0.6082], ["La", 0.9555, 0.2098, 0.6087], ["La", 0.5123, 0.0091, 0.9296], ["O", 0.8312, 0.7584, 0.7073], ["O", 0.5563, 0.25, 0.7988], ["La", 0.4259, 0.5166, 0.5621], ["O", 0.8575, 0.6092, 0.523], ["O", 0.8942, 0.0943, 0.8893], ["La", 0.002, 0.5205, 0.9341], ["La", 0.4961, 0.2132, 0.4867], ["La", 0.9505, 0.4816, 0.6586], ["La", 0.324, 0.2268, 0.8281], ["O", 0.2146, 0.8355, 0.6647], ["O", 0.8409, 0.3931, 0.5884], ["O", 0.6265, 0.6231, 0.4336], ["O", 0.0024, 0.3029, 0.951], ["O", 0.3304, 0.3262, 0.8868], ["O", 0.2028, 0.8539, 0.8608], ["La", 0.6472, 0.3519, 0.6224], ["La", 0.3105, 0.1133, 0.5911], ["O", 0.8711, 0.4573, 0.7221], ["O", 0.6382, 0.9242, 0.791], ["O", 0.0609, 0.9356, 0.752], ["O", 0.009, 0.4677, 0.8712], ["O", 0.9858, 0.2941, 0.5256], ["Zn", 0.3481, 0.941, 0.8439], ["La", 0.8356, 0.2422, 0.7318], ["O", 0.3079, 0.6268, 0.8859], ["O", 0.56, 0.5041, 0.7658], ["O", 0.4071, 0.0763, 0.5338], ["O", 0.1089, 0.7849, 0.5352], ["La", 0.855, 0.8966, 0.9072], ["O", 0.6331, 0.5372, 0.5531], ["La", 0.4548, 0.9022, 0.7572], ["O", 0.3258, 0.725, 0.7472], ["La", 0.3062, 0.8504, 0.5123], ["O", 0.5574, 0.2202, 0.9508], ["O", 0.7116, 0.2223, 0.4652], ["O", 0.4524, 0.8046, 0.9511], ["La", 0.2743, 0.5212, 0.468], ["O", 0.2537, 0.301, 0.71], ["O", 0.098, 0.3825, 0.6119], ["La", 0.6684, 0.0951, 0.8333], ["La", 0.9899, 0.7338, 0.4813], ["Zn", 0.4076, 0.5726, 0.7439], ["O", 0.1499, 0.1582, 0.8623], ["O", 0.2985, 0.8864, 0.5831], ["La", 0.9236, 0.6241, 0.8275], ["O", 0.3097, 0.458, 0.7842], ["O", 0.1277, 0.5467, 0.6939], ["O", 0.2405, 0.4874, 0.5321], ["O", 0.044, 0.7385, 0.9464], ["La", 0.2445, 0.7793, 0.9266], ["La", 0.1269, 0.7474, 0.7211], ["La", 0.8324, 0.9051, 0.7607], ["O", 0.4802, 0.4292, 0.4638], ["La", 0.6284, 0.7577, 0.8422], ["O", 0.7883, 0.4554, 0.9512], ["La", 0.7666, 0.0008, 0.4713], ["La", 0.6214, 0.0301, 0.5732], ["O", 0.1035, 0.0599, 0.6005], ["La", 0.7796, 0.2296, 0.9336], ["O", 0.6287, 0.2396, 0.5406], ["O", 0.3589, 0.3589, 0.9789], ["O", 0.0608, 0.5262, 0.4639], ["O", 0.5587, 0.8534, 0.6957], ["O", 0.7329, 0.5434, 0.6491]]}, "definitions": "The barrier for holes is the channel's valence edge less the insulator's, and that for electrons is the insulator's conduction edge less the channel's. By our own rule, the glass's valence edge passes over one filled level for every 20 anions, which in oxides usually puts it 0.2 to 0.7 eV under the highest, and with nitrogen can put it further. Its conduction edge passes over up to as many empty levels that are spread over fewer than ten atoms.", "run_times": ["r²SCAN and HSE06 on the channel's crystal in our DFT code (8 atoms): 49 s on 16 vCPUs (AMD EPYC).", "melt, quench and vibrations of the glass with PET-MAD, 6 runs (93 atoms): 1,707 to 2,538 s each on 4 vCPUs (AMD EPYC).", "r²SCAN relaxation of the glass in our DFT code, 6 runs (93 atoms): 210 to 1,555 s each on 16 vCPUs (AMD EPYC, Intel Xeon).", "levels of the glass in our DFT code, once with HSE06 and twice with dielectric-dependent PBE0, 6 runs (93 atoms): 296 to 939 s each on 16 vCPUs (AMD EPYC, Intel Xeon).", "melt and quench of the insulator on the channel with PET-MAD, 10 runs (215 atoms): 622 to 1,944 s each on 16 vCPUs (AMD EPYC, Intel Xeon).", "r²SCAN relaxation of the stack in our DFT code, 10 runs (215 atoms): 263 to 791 s each on 16 vCPUs (AMD EPYC, Intel Xeon)."]}